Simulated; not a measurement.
{"formula": "Mg5Pt2Bi2", "space_group": "Cmce", "property": "electric field gradients and quadrupole couplings", "method": {"name": "r²SCAN", "program": "dft", "known_error": "These runs use's own PAW data, which differ from the ground state's."}, "notes": ["Spin–orbit coupling is left out, which can move the gradients at and beside Pt and Bi. In our tests it moved some heavy elements' by next to nothing, and Bi's in Bi₂Se₃ by over half.", "We haven't compared a gradient at Pt with measurement, so the known error doesn't cover it."], "caution": "Some of these results are doubtful; see the notes after them.", "values": {"sites": {"Mg1": {"Vzz_1e21_V_per_m2": 1.95, "asymmetry": 0.24, "isotope": "25Mg", "quadrupole_coupling_size_MHz": 9.36, "highest_NQR_line_MHz": 2.78}, "Mg2": {"Vzz_1e21_V_per_m2": 0.37, "asymmetry": 0.94, "isotope": "25Mg", "quadrupole_coupling_size_MHz": 1.79, "highest_NQR_line_MHz": 0.479}, "Pt": {"Vzz_1e21_V_per_m2": -18.2, "asymmetry": 0.33}, "Bi": {"Vzz_1e21_V_per_m2": -18.4, "asymmetry": 0.7, "Vzz_axis": "along a (towards a neighbouring Mg)", "isotope": "209Bi", "quadrupole_coupling_size_MHz": 188, "highest_NQR_line_MHz": 30.1}}}, "structure": {"cell": {"a": 15.042, "b": 7.17, "c": 7.281}, "sites": [["Mg", "4a", 0, 0, 0], ["Mg", "16g", 0.1115, 0.1591, 0.3391], ["Pt", "8f", 0, 0.138, 0.6351], ["Bi", "8d", 0.2125, 0, 0]], "relaxed_in": "r²SCAN", "starting_structure": "a calculated one from the Alexandria database"}, "ground_state": {"method": "r²SCAN", "program": "dft", "energy_above_hull_meV_per_atom": 87, "magnetic_order": "none"}, "notes_on_the_results": {"notes": ["The gradients are for atoms at rest. Vzz is the tensor's principal value of largest size. A coupling is the size of eQVzz/h, for the isotope's tabulated quadrupole moment Q (Stone, IAEA, INDC(NDS)-0833, 2021, and for Bi arXiv:2503.19488). A site's number counts its element's sites in the structure's order.", "By Löwdin's projections in the DFT code, Bi's p orbital along the axis of Vzz holds 1.50 electrons, and the two across it 1.36 each on average. These counts move charge from anions to cations, so they compare only between sites with like neighbours, and to about 0.03 electron. In our tests an imbalance of under 0.2 electron followed the gradient poorly.", "The gradient at Pt is what is left of large parts that cancel.", "At Mg1, Mg2 and Pt, a coarser mesh of k-points may change the gradient by up to a quarter, or by 0.04 × 10²¹ V/m² where it is small.", "Where the asymmetry is near 1, Vzz's sign and axis say little."]}, "run_times": {"this_property": ["r²SCAN single point with electric field gradients (18 atoms, 560 k-points): 3.9 min on 4 vCPUs (Intel Xeon).", "r²SCAN single point with electric field gradients on a coarser k-mesh as a check (18 atoms, 300 k-points): 2.1 min on 4 vCPUs (Intel Xeon).", "r²SCAN single point (18 atoms, 300 k-points): 18 s on 16 vCPUs (AMD EPYC).", "Together these used 29 vCPU-minutes."]}}